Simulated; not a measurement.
{"formula": "Se2F", "space_group": "P1", "property": "infrared spectrum", "method": {"name": "r²SCAN+rVV10, from the harmonic vibrations at Γ and the Born charges, with the response to a field in r²SCAN", "program": "dft", "known_error": "In our tests of r²SCAN on 200 measured infrared and Raman lines of 41 crystals, half of the frequencies were within 1.6% and nine in ten within 7%, soft ones worst, but no intensity was compared with a measurement."}, "notes": ["By symmetry, the optical modes are 15A, seen in both Raman and infrared spectra.", "Only a few kinds of bond are examined in naming a mode's motion, so it may also stretch others.", "The lines are at their harmonic, transverse frequencies. Stability away from Γ wasn't calculated. Intensities are areas, averaged over directions and for a mole of the formula as it's written. A relative one has the largest as 100. Only the main shares of the kinetic energy are given.", "The remaining notes are on the crystal's structure and ground state.", "The gap in r²SCAN+rVV10 is typically 20 to 30% too narrow, by our tests."], "caution": "The crystal's structure or ground state is in some doubt; see the notes after the results.", "values": {"infrared_active_lines": 15, "strongest_line_cm-1": 409, "its_intensity_km_per_mol": 435, "total_intensity_km_per_mol": 744, "highest_polar_longitudinal_frequency_cm-1": 491, "lines": [{"frequency_cm-1": 53, "symmetry": "A", "relative_intensity": 7, "raman_active": true, "kinetic_energy": "Se 78%, F 22%"}, {"frequency_cm-1": 70, "symmetry": "A", "relative_intensity": 4, "raman_active": true, "kinetic_energy": "Se 68%, F 32%"}, {"frequency_cm-1": 80, "symmetry": "A", "relative_intensity": 1, "raman_active": true, "kinetic_energy": "Se 79%, F 21%"}, {"frequency_cm-1": 105, "symmetry": "A", "relative_intensity": 0, "raman_active": true, "kinetic_energy": "Se 83%, F 17%"}, {"frequency_cm-1": 124, "symmetry": "A", "relative_intensity": 1, "raman_active": true, "kinetic_energy": "Se 80%, F 20%"}, {"frequency_cm-1": 153, "symmetry": "A", "relative_intensity": 7, "raman_active": true, "kinetic_energy": "F 69%, Se 31%"}, {"frequency_cm-1": 161, "symmetry": "A", "relative_intensity": 10, "raman_active": true, "kinetic_energy": "F 55%, Se 45%"}, {"frequency_cm-1": 176, "symmetry": "A", "relative_intensity": 2, "raman_active": true, "kinetic_energy": "F 52%, Se 48%"}, {"frequency_cm-1": 206, "symmetry": "A", "relative_intensity": 6, "raman_active": true, "kinetic_energy": "F 66%, Se 34%"}, {"frequency_cm-1": 229, "symmetry": "A", "relative_intensity": 2, "raman_active": true, "kinetic_energy": "Se 79%, F 21%", "motion": "stretches Se–Se"}, {"frequency_cm-1": 257, "symmetry": "A", "relative_intensity": 11, "raman_active": true, "kinetic_energy": "Se 84%, F 16%", "motion": "stretches Se–Se"}, {"frequency_cm-1": 285, "symmetry": "A", "relative_intensity": 11, "raman_active": true, "kinetic_energy": "Se 92%", "motion": "stretches Se–Se"}, {"frequency_cm-1": 294, "symmetry": "A", "relative_intensity": 2, "raman_active": true, "kinetic_energy": "Se 99%", "motion": "stretches Se–Se"}, {"frequency_cm-1": 409, "symmetry": "A", "relative_intensity": 100, "raman_active": true, "kinetic_energy": "F 70%, Se 30%", "motion": "stretches Se–F antisymmetrically"}, {"frequency_cm-1": 456, "symmetry": "A", "relative_intensity": 7, "raman_active": true, "kinetic_energy": "F 98%", "motion": "stretches Se–F symmetrically"}]}, "structure": {"cell": {"a": 4.724, "b": 5.588, "c": 6.202, "alpha": 113.95, "beta": 93.83, "gamma": 113.12}, "sites": [["Se", "1a", 0, 0, 0], ["Se", "1a", 0.1832, 0.7511, 0.6529], ["Se", "1a", 0.4754, 0.425, 0.17], ["Se", "1a", 0.7192, 0.2898, 0.4247], ["F", "1a", 0.2853, 0.5592, 0.8175], ["F", "1a", 1.0333, 0.8986, 0.4697]], "relaxed_in": "r²SCAN+rVV10", "starting_structure": "a calculated one from the Alexandria database"}, "ground_state": {"method": "r²SCAN+rVV10", "program": "dft", "energy_above_hull_meV_per_atom": 96, "magnetic_order": "none"}, "notes_on_the_results": {"notes": ["The Born charges, as means over directions and each element's atoms, are 0.75 for Se and −1.50 for F. A line's dipole needn't follow from the mean Born charges, since their principal values run from −2.15 to 4.05 for Se and from −2.99 to −0.59 for F.", "The remaining notes are on the crystal's structure and ground state.", "The crystal's relaxation moved far from the starting structure."]}, "run_times": {"this_property": ["r²SCAN+rVV10 finite-difference Γ-point phonons with their ground state (6 atoms, 210 k-points): 2.8 min on 16 vCPUs (Intel Xeon).", "r²SCAN DFPT permittivity and Born charges with their ground state (6 atoms, 210 k-points, further k-points of its own for the field's response): 83 s on 16 vCPUs (Intel Xeon).", "Together these used 67 vCPU-minutes."]}}